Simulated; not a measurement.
{"property": "formation energy and charge levels of a defect in a 2D semiconductor or insulator", "host": "monolayer WSe₂ (2H) under 2% biaxial compression", "formula": "WSe2", "defect": "Mo on a site of W", "symbol": "Mo_W", "series": ["Atoms on a site of W, in monolayer WSe₂ under 2% biaxial compression, with what is put in changing", "Mo_W in monolayer WSe₂, with the biaxial strain changing"], "method": "Plane-wave PAW DFT in our DFT code, on a free-standing monolayer that repeats only in its plane, with no symmetry and no vibrations. r²SCAN+rVV10 made 53 rough relaxations in a cell of 48 sites at one k-point, from different sites, remade bonds, random moves and net spins, and from the lowest neutral shapes among 120 relaxations in the learned potential PET-MAD and in another. r²SCAN+rVV10 relaxed the lowest few at each charge in the main cell of 108 sites at Γ, and HSE06, which has no dispersion here, relaxed the lowest few of those, and each charge's shape at the next. r²SCAN+rVV10 also tried HSE06's lowest. rev-vdW-DF2 relaxed only r²SCAN+rVV10's lowest, or failing that HSE06's. Each of these three functionals has its own lattice, which is strained and held. Forces were brought under 0.025 eV/Å. The charges from −2 to +2 were tried. The screened hybrid is a single point on HSE06's structure. It is r²SCAN with a share of exact exchange that follows the sheet's calculated screening, from 7% at short range to 100% at long range. Spin–orbit coupling is only in the values that name it, which are single points with any moment along the normal. Each listed charge's lowest state in the main cell was tested by our DFT code's search for lower electronic states. A charged cell is corrected to a lone defect by our own form of the dielectric-slab correction (after Komsa and others, Phys. Rev. X 4, 031044), with r²SCAN+rVV10's static polarisabilities and the far atoms' potentials.", "lab_check_and_known_error": "This kind missed its lab check for levels, sites and ionisation energies, and passed it for the type of doping. The levels were measured by tunnelling in Mo and W dichalcogenides on substrates, while these sheets are free, and are themselves uncertain by 0.1 to 0.35 eV. With spin–orbit shifts added, HSE06's one-electron levels missed 21 measured depths by 0.30 eV on average (14% of the gap, against a mark of 10%), mostly by being shallower, and ordered 87% of clearly different pairs rightly. Its charge transition levels missed 12 by 0.29 eV (15%), the screened hybrid's by 0.27 (14%), and both ordered only 55% rightly. HSE06 had the measured type of doping in 24 of 26 cases, and the site, shape or spin in 10 of 14, some of them measured on thicker crystals, and two hosts' ionisation energies missed by 3% on average. Before doubtful measurements were set aside those were 25 of 29, 10 of 15 and, for three hosts, 6%. No formation energy was checked against a measurement. In r²SCAN+rVV10, and mostly in Mo and W dichalcogenides, a cell about twice as large moved formation energies and levels by 0.02 eV on average (under 1% of the mean energy or gap), though a shallow carrier's can move by 0.2. In that functional VASP repeated 49 formation energies to 0.02 eV on average (0.7% of their mean size), and 99 levels to under 0.01 eV (0.3% of the gap). In 59 cases from across this kind, a search with three times the starts found an HSE06 state that was over 0.1 eV lower (4% of a typical gap) at 10 of 195 charges, by up to 0.85 eV, though at none in a Mo or W dichalcogenide.", "definitions": "A defect counts as named while its guests stay near their sites and no other atom leaves its own by most of a bond. Other defects of the same atoms, such as swaps, weren't searched in full. Charge transition levels are thermodynamic, between the lowest shapes and spins found at each charge, and include the weakly screened energy of charging a sheet in vacuum. Of the band gaps, only the screened hybrid's and G₀W₀'s have that energy too, so a level just beyond another method's edge (a negative depth) can be inside a free sheet's gap. The screened hybrid's depths can be a few tenths of an eV too large, as its gap is mostly wider than G₀W₀'s and lacks spin–orbit coupling. A substrate or a dielectric would narrow the gap, and make donors and acceptors shallower. A carrier spreads over the cell if its mean weight on the outer half of the atoms is over 60% of that on all. A charge that is only such a carrier isn't counted, and a method that doesn't hold a charge has no value for its levels. A defect that is positive at mid-gap acts as a donor, and one that is negative as an acceptor, while a neutral one may still be a deep trap. There two charges are given where a level lies within 0.1 eV, and a neutral defect's spread carrier counts as given up. The screening length is 2π times the in-plane polarisability. One-electron levels are Kohn–Sham eigenvalues above that method's valence band, aligned by the far atoms with no charge correction. They're among the ten bands on either side of the last filled one, less those that spread over the cell. Without spin or spin–orbit coupling each holds two electrons. HSE06's solid reservoirs have r²SCAN+rVV10's cells, which are scaled to its own minimum unless they hold layers, chains or molecules. In a limit that is rich in one of the host's elements, the monolayer sets the other's, and no further compound is considered. A method in which the monolayer is unstable against its elements has no such limits. Heights count from the bent sheet, and nearest atoms are in Å from the defect's middle, with z along the normal. Moments are Hirshfeld's. A small v is a vacancy.", "notes": ["At the charge +2, r²SCAN+rVV10 didn't hold a further hole at the defect.", "At the charge +1, r²SCAN+rVV10 didn't hold a further hole at the defect.", "At the charge -2, r²SCAN+rVV10 didn't hold a further electron at the defect.", "In the screened hybrid the charge -1 is stable over less than 0.15 eV, which is within the method's error."], "host_values": {"lattice_constants_Å": {"HSE06": [3.221], "r²SCAN+rVV10": [3.233], "rev-vdW-DF2": [3.238]}, "bonds_in_HSE06_Å": {"W–Se": [2.51]}, "band_gap_eV": {"HSE06": 2.15, "screened hybrid": 2.67, "r²SCAN+rVV10": 1.77, "rev-vdW-DF2": 1.55, "r²SCAN+rVV10 with spin–orbit coupling": 1.42}, "valence_band_from_the_vacuum_eV": {"HSE06": -5.4, "screened hybrid": -5.7, "r²SCAN+rVV10": -5.26, "rev-vdW-DF2": -5.24, "r²SCAN+rVV10 with spin–orbit coupling": -5.03}, "static_screening_length_in_r²SCAN+rVV10_Å": 43.5, "formation_energy_eV_per_formula_unit": {"HSE06": -1.9, "r²SCAN+rVV10": -1.58, "rev-vdW-DF2": -1.44}}, "formation_energy_when_neutral_eV": {"from bcc Mo and bcc W": {"HSE06": -0.39, "r²SCAN+rVV10": -0.43, "rev-vdW-DF2": -0.38}, "on the two limits": "They are lower bounds, since a guest's own compounds with the host's elements may form first, which can raise them by several eV.", "W-rich, with Mo from bcc Mo": {"HSE06": -0.39, "r²SCAN+rVV10": -0.43, "rev-vdW-DF2": -0.38}, "Se-rich, with Mo from bcc Mo": {"HSE06": -2.29, "r²SCAN+rVV10": -2.02, "rev-vdW-DF2": -1.83}}, "charge_with_the_Fermi_level_at_mid_gap": {"HSE06": "0", "screened hybrid": "0", "r²SCAN+rVV10": "0", "rev-vdW-DF2": "0"}, "charges_stable_within_the_gap": {"HSE06": [0], "screened hybrid": [0, -1]}, "charge_transition_levels": [{"transition": "(0/-1)", "from_the_vacuum_eV": {"HSE06": -3.01, "screened hybrid": -3.07}, "above_the_valence_band_eV": {"HSE06": 2.39, "screened hybrid": 2.63}, "below_the_conduction_band_eV": {"HSE06": -0.24, "screened hybrid": 0.04}}], "agreement_of_the_methods": "HSE06, r²SCAN+rVV10 and rev-vdW-DF2 agree on the sign of the formation energy from the elements, and span 0.05 eV, or 12% of the largest. HSE06, screened hybrid, r²SCAN+rVV10 and rev-vdW-DF2 agree on its charge at mid-gap. From the vacuum, the 2 functionals' (0/-1) levels span 0.06 eV, or 3% of HSE06's gap.", "states": [{"charge": 0, "method": "HSE06", "net_spin_μB": 0, "structure": "One Mo lies on a site of W, with 6 Se at 2.50 Å and 6 W at 3.22 Å.", "Bader_charges_e": ["Mo +1.00"], "one_electron_levels_in_the_gap_eV": {"HSE06": [], "r²SCAN+rVV10 with spin–orbit coupling": []}, "nearest_atoms": ["Mo 0.00 0.00 0.00", "Se -1.61 -0.93 -1.68", "Se -1.61 -0.93 1.68", "Se 0.00 1.86 1.68", "Se 0.00 1.86 -1.68", "Se 1.61 -0.93 1.68", "Se 1.61 -0.93 -1.68", "W 1.61 2.79 0.00", "W -1.61 -2.79 0.00", "W -1.61 2.79 0.00", "W -3.22 0.00 0.00", "W 1.61 -2.79 0.00", "W 3.22 0.00 0.00"]}, {"charge": -1, "method": "HSE06", "net_spin_μB": 1, "structure": "One Mo lies 0.13 Å sideways from a site of W, with 6 Se at 2.48 (×2) and 2.53 (×4) Å and 6 W at 3.10 (×2), 3.22 (×2) and 3.38 (×2) Å.", "largest_moments_μB": ["Mo 0.48", "W 0.06", "W 0.06"], "Bader_charges_e": ["Mo +1.00"], "one_electron_levels_in_the_gap_eV": {"HSE06": ["1.69: up, filled, 41% on Se, 36% on W, 23% on Mo", "0.14: down, filled, 63% on W, 30% on Se, 7% on Mo"]}, "charge_correction_eV": 0.78, "nearest_atoms": ["Mo 0.00 0.00 0.00", "Se -0.13 1.90 1.67", "Se -0.13 1.90 -1.67", "Se -1.71 -0.84 1.67", "Se -1.71 -0.84 -1.67", "Se 1.54 -0.89 1.74", "Se 1.54 -0.89 -1.74", "W 1.51 -2.71 0.00", "W 3.10 0.04 0.00", "W 1.49 2.85 0.00", "W -1.72 -2.72 0.00", "W -3.37 0.09 0.00", "W -1.77 2.88 0.00"]}], "run_times": ["r²SCAN+rVV10 single point in our DFT code (48 atoms): 22 s on 4 vCPUs (AMD EPYC).", "r²SCAN+rVV10 rough relaxations of the search, up to eight in turn, in our DFT code, 13 runs (48 atoms): 56 to 1,170 s each on 4 vCPUs (AMD EPYC 9755).", "relaxations with a learned potential, and not DFT (48 atoms): 2 s on one shared H100.", "relaxations with the learned potential PET-MAD, and not DFT (48 atoms): 66 s on 16 vCPUs (AMD EPYC).", "r²SCAN+rVV10 single point in our DFT code, 3 runs (108 atoms): 58 to 133 s each on 16 vCPUs (Intel Xeon, Intel Xeon 6975P-C).", "r²SCAN+rVV10 relaxation in our DFT code, 5 runs (108 atoms): 83 to 249 s each on 16 vCPUs (AMD EPYC 9755, Intel Xeon 6975P-C).", "HSE06 single point in our DFT code (108 atoms): 206 s on 16 vCPUs (Intel Xeon).", "HSE06 relaxation in our DFT code, 3 runs (108 atoms): 13 to 22 s each on one H100.", "HSE06 search for a lower electronic state in our DFT code, 2 runs (108 atoms): 41 to 49 s each on one H100.", "r²SCAN+rVV10 search for a lower electronic state in our DFT code (108 atoms): 658 s on 16 vCPUs (AMD EPYC 9755).", "screened hybrid single point in our DFT code (108 atoms): 26 s on one H100.", "screened hybrid single point with a search for a lower electronic state in our DFT code, 2 runs (108 atoms): 39 to 114 s each on one H100.", "rev-vdW-DF2 single point in our DFT code (108 atoms): 39 s on 16 vCPUs (Intel Xeon).", "rev-vdW-DF2 relaxation with a search for a lower electronic state in our DFT code, 2 runs (108 atoms): 98 to 276 s each on 16 vCPUs (AMD EPYC 9755, Intel Xeon 6975P-C).", "r²SCAN+rVV10 spin–orbit single point in our DFT code (108 atoms): 21 s on one H100.", "r²SCAN+rVV10 spin–orbit single point with a search for a lower electronic state in our DFT code (108 atoms): 22 s on one H100."]}